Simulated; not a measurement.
{"material": "amorphous SiO₂/largely crystalline HfO₂ with an oxide layer of 50% Ca and 50% Nb, at 3.6×10¹⁴ cations/cm²", "family": "thinner and thicker dipole layers between amorphous silica and largely crystalline hafnia", "design": {"dopant": "Ca", "codopant": "Nb", "share": 50, "cations": 4}, "added_cations_1e14_per_cm2": {"Ca": 1.81, "Nb": 1.81}, "method": "Learned potentials made this structure. NEP89 quenched the two films, and PET-MAD relaxed them, and then, with every mass set to 25 u, melted the middle of the stack at 5000 K, held it at 3200 K for 4.5 ps, cooled it to 1400 K in 9 ps and then to 100 K, and relaxed it. r²SCAN at 500 eV (PAW, Γ point, dipole correction) then relaxed it for up to 12 steps, towards 0.12 eV/Å. Atoms tagged 0 stayed where the potentials put them, and those tagged 2 moved as one body. The undoped stacks' and crystalline oxides' values were calculated beforehand in the DFT code, with the same PAW files. A threshold shift is the vacuum step of a blank, which is the same stack with a layer of HfO₂, less this stack's. The blank's layer has as many cations as this one. What HSE06 adds to the blank is taken from a blank with eight. No cell was tested for whether bonds still join the silica to the hafnia.", "check_against_measurements": "At this dose the method failed its check. With La, Al and Y, mean shifts from the blank were 0.165 V off, where predicting no shift gives 0.166, though the three came out in the measured order. From the stack with no layer, which wasn't the check's zero, they were 0.05 V off. The measured values were interpolated or scaled from other doses, and the other elements and quantities are unchecked at this one. No measured shift was compared for Ca. No measured shift was compared for Nb.", "limits": "There is no silicon channel, gate metal or fixed charge, and the layer was put at the interface by hand. The potentials have no explicit long-range electrostatics. PET-MAD's energies favour large dipoles more than r²SCAN's do, so it probably exaggerates differences between layers. The slab's free faces can set its gap. The melt's height is fixed by an assumed volume for each oxide, which the added thickness mostly repeats.", "note": "This is one small glass. Its step scatters from glass to glass by 0.6 to 1.2 V, depending on the layer, so only the mean of many is a prediction. A state's shares are as the DFT code divides it among the atoms, and another division would give other shares.", "zero_of_the_shifts": "The blank only adds HfO₂ to HfO₂, which should shift nothing, yet its vacuum step lies 0.21 ± 0.05 V from that of the stack with no layer, for an unknown cause. So the zero of these shifts is unsure by about that much, and those from the blank were mostly more negative than the measured ones.", "threshold_shift_of_all_cells_V": {"mean": -0.224, "standard_error": 0.067, "cells": 128, "mean_from_the_stack_with_no_layer": -0.011}, "r2SCAN": {"vacuum_step_hafnia_less_silica_eV": -1.947, "slab_gap_eV": 3.875, "highest_filled_state_shares": {"O": 0.94, "Si": 0.03, "Hf": 0.02, "Ca": 0.01, "Nb": 0.0}, "lowest_empty_state_shares": {"O": 0.39, "Si": 0.0, "Hf": 0.57, "Ca": 0.0, "Nb": 0.04}, "threshold_shift_V": 0.062, "largest_force_left_eV_per_angstrom": 0.05, "dopants": {"Ca": {"effective_coordination_number": 4.27, "oxygen_bond_angstrom": 2.295, "share_of_its_oxygens_on_Si": 0.6, "share_of_its_oxygens_on_Hf": 0.6}, "Nb": {"effective_coordination_number": 4.48, "oxygen_bond_angstrom": 1.915, "share_of_its_oxygens_on_Si": 0.44, "share_of_its_oxygens_on_Hf": 0.56}}, "Si_O_Si_bridges": 43, "oxygens_on_one_Si": 10, "O_O_bonds": 0}, "structure_from_the_learned_potentials": {"cell_angstrom": [10.5, 10.5, 29.0], "elements": "O O Si O Si Si Si O O O O Si O O O O O O O Si O Si O Si O Si Si O O Si O Si O O O O O Si O O Si O Si Si O O Si O O O O Si Si O O O Si O Si O O O O O O O O Si O Si Si O Hf O O Hf O Hf O O Hf O Hf O O O O O Hf Hf O O Hf O O O O Hf O O Hf O O O O O O O Hf Hf O O O O Hf O Hf O Hf Hf O O Hf Hf Hf O O Hf O O Hf O Hf O O O O Hf O Hf O O O O O O Ca O O O O Nb Nb Ca O", "tags": "01110001101101101001010101101101101111000100010111111011000110001001110122111111122221211221121121211211112212212122222112221121222221112211212111111111111", "positions_angstrom": [[1.367, 3.552, 9.414], [0.926, 5.594, 10.825], [6.777, 4.997, 9.974], [4.763, 4.654, 13.105], [2.68, 0.043, 7.619], [1.785, 3.06, 7.918], [7.221, 2.867, 6.303], [4.427, 9.647, 15.555], [9.0, 9.996, 11.317], [1.906, 1.447, 7.851], [6.584, 8.708, 11.568], [5.054, 8.616, 12.117], [5.672, 4.278, 9.006], [10.2, 8.399, 14.854], [5.105, 7.323, 13.124], [3.459, 10.0, 8.965], [2.752, 3.006, 13.651], [0.466, 3.497, 6.993], [2.461, 7.602, 8.945], [1.104, 2.972, 13.597], [6.526, 1.433, 5.902], [0.877, 8.18, 13.738], [8.234, 2.994, 7.655], [7.438, 9.962, 10.956], [9.153, 5.465, 6.925], [5.634, 5.887, 12.519], [5.855, 10.493, 15.336], [6.089, 9.77, 7.136], [6.756, 0.783, 11.584], [5.517, 0.97, 12.603], [8.081, 5.749, 9.244], [10.269, 9.02, 11.153], [0.8, 3.207, 12.007], [5.876, 3.805, 6.516], [2.35, 8.224, 14.41], [9.684, 7.494, 11.206], [5.82, 5.99, 10.908], [1.534, 4.107, 10.879], [10.291, 7.312, 8.238], [7.688, 7.738, 7.713], [4.943, 3.433, 7.826], [6.992, 9.43, 15.107], [8.811, 6.591, 8.046], [9.366, 3.856, 6.773], [3.839, 0.305, 6.471], [3.86, 8.294, 11.079], [5.399, 0.698, 6.868], [3.111, 4.131, 11.229], [9.381, 5.066, 12.343], [7.095, 5.679, 13.2], [4.674, 10.069, 12.686], [10.385, 6.2, 11.892], [7.978, 4.34, 12.616], [5.242, 8.067, 8.926], [7.371, 4.002, 11.114], [0.335, 1.655, 14.163], [3.756, 8.474, 9.497], [8.5, 3.417, 5.383], [6.584, 8.789, 8.303], [4.677, 2.214, 12.052], [0.727, 6.675, 13.178], [1.533, 9.385, 7.323], [3.312, 3.668, 7.616], [7.314, 9.8, 9.352], [5.817, 1.202, 14.179], [0.505, 9.265, 9.715], [5.182, 1.82, 8.058], [10.041, 7.698, 16.319], [7.877, 3.19, 13.663], [3.807, 3.48, 12.526], [1.046, 8.33, 8.501], [0.728, 9.19, 12.46], [8.514, 9.721, 22.082], [5.016, 0.656, 23.609], [6.637, 9.35, 17.94], [1.722, 0.556, 18.122], [9.696, 8.833, 17.51], [5.123, 5.594, 17.945], [9.842, 6.39, 18.879], [5.055, 9.51, 20.002], [10.43, 2.849, 19.467], [10.261, 5.589, 21.801], [1.51, 4.47, 22.086], [3.264, 0.333, 21.798], [3.262, 5.58, 21.791], [8.822, 6.625, 16.296], [10.264, 0.338, 21.79], [6.533, 3.994, 17.826], [1.436, 5.608, 18.193], [6.764, 7.056, 23.183], [1.512, 0.655, 23.611], [0.95, 6.988, 16.715], [5.145, 0.429, 18.381], [1.509, 3.097, 23.56], [3.415, 7.235, 17.441], [5.952, 1.029, 16.598], [5.009, 3.098, 23.564], [8.54, 5.15, 17.771], [3.262, 3.054, 21.604], [8.525, 9.119, 19.907], [6.645, 2.991, 19.549], [8.511, 5.908, 23.617], [1.449, 9.545, 19.756], [1.498, 4.292, 19.951], [1.68, 7.031, 19.579], [9.935, 0.983, 18.747], [10.262, 8.312, 21.604], [6.763, 8.31, 21.6], [6.668, 8.126, 19.489], [10.264, 7.059, 23.189], [5.013, 5.907, 23.606], [4.898, 7.009, 19.51], [10.264, 3.062, 21.603], [8.544, 3.899, 19.77], [3.264, 7.053, 23.179], [3.263, 8.306, 21.595], [10.264, 1.805, 23.184], [6.765, 0.337, 21.792], [6.764, 1.803, 23.188], [3.311, 3.057, 19.435], [7.213, 1.225, 18.863], [8.514, 0.655, 23.61], [1.513, 9.72, 22.082], [3.263, 1.803, 23.188], [10.329, 8.196, 19.476], [5.014, 4.307, 19.945], [8.512, 8.35, 23.556], [3.319, 8.216, 19.447], [5.012, 8.348, 23.553], [8.515, 3.097, 23.558], [5.012, 4.465, 22.085], [6.764, 5.585, 21.794], [8.513, 4.472, 22.088], [0.512, 4.005, 14.708], [4.96, 1.806, 19.827], [7.096, 6.424, 18.536], [1.515, 8.349, 23.555], [5.014, 9.719, 22.082], [1.669, 1.814, 19.746], [8.41, 0.067, 17.711], [1.515, 5.908, 23.612], [10.482, 4.171, 17.886], [6.758, 3.058, 21.607], [8.623, 3.778, 16.269], [3.433, 1.66, 17.904], [1.545, 9.74, 16.513], [6.562, 3.21, 15.482], [3.231, 4.59, 17.998], [8.854, 1.108, 16.121], [5.636, 5.785, 16.109], [3.469, 9.693, 18.058], [10.084, 2.565, 15.763], [2.948, 8.636, 16.171], [6.94, 7.23, 15.067], [0.917, 1.986, 16.912]]}, "structure_after_r2SCAN": {"cell_angstrom": [10.5, 10.5, 29.0], "elements": "O O Si O Si Si Si O O O O Si O O O O O O O Si O Si O Si O Si Si O O Si O Si O O O O O Si O O Si O Si Si O O Si O O O O Si Si O O O Si O Si O O O O O O O O Si O Si Si O Hf O O Hf O Hf O O Hf O Hf O O O O O Hf Hf O O Hf O O O O Hf O O Hf O O O O O O O Hf Hf O O O O Hf O Hf O Hf Hf O O Hf Hf Hf O O Hf O O Hf O Hf O O O O Hf O Hf O O O O O O Ca O O O O Nb Nb Ca O", "tags": "01110001101101101001010101101101101111000100010111111011000110001001110122111111122221211221121121211211112212212122222112221121222221112211212111111111111", "positions_angstrom": [[1.367, 3.552, 9.414], [1.117, 5.619, 10.98], [6.79, 4.999, 9.982], [4.794, 4.743, 13.096], [2.68, 0.043, 7.619], [1.785, 3.06, 7.918], [7.221, 2.867, 6.303], [4.66, 9.772, 15.545], [9.052, 9.975, 11.33], [1.906, 1.447, 7.851], [6.632, 8.728, 11.573], [5.096, 8.68, 12.12], [5.672, 4.278, 9.006], [10.447, 8.729, 14.935], [5.159, 7.387, 13.118], [3.459, 10.0, 8.965], [2.918, 2.936, 13.583], [0.466, 3.497, 6.993], [2.461, 7.602, 8.945], [1.284, 2.985, 13.563], [6.526, 1.433, 5.902], [1.056, 8.378, 13.78], [8.234, 2.994, 7.655], [7.499, 9.963, 10.946], [9.153, 5.465, 6.925], [5.694, 5.956, 12.529], [6.08, 10.599, 15.331], [6.089, 9.77, 7.136], [6.88, 0.809, 11.568], [5.664, 1.029, 12.6], [8.081, 5.749, 9.244], [10.35, 9.046, 11.18], [0.898, 3.176, 11.995], [5.876, 3.805, 6.516], [2.522, 8.474, 14.465], [9.825, 7.506, 11.272], [5.851, 6.001, 10.911], [1.633, 4.096, 10.878], [10.291, 7.312, 8.238], [7.688, 7.738, 7.713], [4.943, 3.433, 7.826], [7.232, 9.579, 15.041], [8.811, 6.591, 8.046], [9.366, 3.856, 6.773], [3.839, 0.305, 6.471], [3.889, 8.359, 11.087], [5.399, 0.698, 6.868], [3.219, 4.063, 11.165], [9.508, 5.144, 12.415], [7.172, 5.745, 13.182], [4.768, 10.157, 12.669], [10.552, 6.26, 12.008], [8.087, 4.423, 12.62], [5.242, 8.067, 8.926], [7.46, 4.056, 11.134], [0.514, 1.775, 14.306], [3.756, 8.474, 9.497], [8.5, 3.417, 5.383], [6.584, 8.789, 8.303], [4.893, 2.297, 12.013], [0.818, 6.844, 13.308], [1.533, 9.385, 7.323], [3.312, 3.668, 7.616], [7.314, 9.8, 9.352], [6.002, 1.28, 14.16], [0.505, 9.265, 9.715], [5.182, 1.82, 8.058], [10.396, 8.098, 16.437], [8.064, 3.29, 13.688], [3.955, 3.502, 12.486], [1.046, 8.33, 8.501], [0.852, 9.297, 12.444], [9.021, 10.205, 22.209], [5.523, 1.14, 23.737], [7.167, 9.784, 18.102], [2.252, 0.997, 18.219], [10.12, 9.226, 17.636], [5.604, 6.065, 18.071], [10.348, 6.831, 18.989], [5.534, 9.974, 20.124], [10.93, 3.343, 19.599], [10.768, 6.073, 21.928], [2.016, 4.954, 22.213], [3.771, 0.817, 21.925], [3.769, 6.064, 21.919], [9.2, 7.003, 16.438], [10.771, 0.822, 21.917], [6.996, 4.457, 17.894], [1.956, 6.099, 18.345], [7.27, 7.54, 23.31], [2.018, 1.139, 23.738], [1.335, 7.405, 16.777], [5.622, 0.848, 18.503], [2.016, 3.581, 23.688], [3.636, 7.597, 17.661], [6.181, 1.151, 16.578], [5.515, 3.582, 23.692], [9.025, 5.559, 17.891], [3.768, 3.538, 21.731], [9.031, 9.623, 20.035], [7.11, 3.48, 19.656], [9.018, 6.392, 23.744], [1.927, 10.014, 19.858], [1.999, 4.774, 20.085], [2.133, 7.499, 19.778], [10.374, 1.502, 18.903], [10.769, 8.796, 21.731], [7.269, 8.794, 21.727], [7.163, 8.555, 19.624], [10.77, 7.543, 23.316], [5.52, 6.391, 23.733], [5.373, 7.506, 19.569], [10.771, 3.546, 21.73], [9.03, 4.346, 19.879], [3.771, 7.537, 23.306], [3.77, 8.79, 21.722], [10.771, 2.289, 23.311], [7.271, 0.821, 21.92], [7.271, 2.287, 23.315], [3.809, 3.506, 19.566], [7.602, 1.756, 18.793], [9.021, 1.139, 23.737], [2.02, 10.204, 22.209], [3.77, 2.287, 23.316], [10.819, 8.631, 19.617], [5.522, 4.78, 20.091], [9.019, 8.834, 23.683], [3.774, 8.692, 19.554], [5.519, 8.832, 23.681], [9.022, 3.581, 23.685], [5.519, 4.949, 22.212], [7.271, 6.069, 21.921], [9.02, 4.956, 22.215], [0.823, 4.147, 14.624], [5.459, 2.275, 19.949], [7.618, 6.819, 18.765], [2.022, 8.833, 23.682], [5.521, 10.203, 22.209], [2.157, 2.28, 19.828], [8.913, 0.487, 17.93], [2.022, 6.392, 23.739], [11.005, 4.612, 17.993], [7.265, 3.542, 21.734], [9.115, 4.151, 16.375], [3.935, 2.106, 18.038], [1.916, 10.106, 16.667], [7.223, 3.031, 15.67], [3.729, 5.017, 18.148], [9.14, 1.503, 16.278], [5.976, 6.566, 16.308], [3.948, 10.104, 18.118], [10.509, 2.887, 15.885], [3.168, 8.88, 16.231], [7.402, 7.437, 14.935], [1.399, 2.343, 16.971]]}, "run_times": ["melt and quench of 2 cells with the learned potential PET-MAD, 64 runs (155 atoms): 2,238 to 5,243 s each on 4 vCPUs (AMD EPYC, Intel Xeon).", "r²SCAN relaxation, 128 runs (155 atoms): 98 to 640 s each on 16 vCPUs (AMD EPYC, Intel Xeon).", "HSE06 single point, 4 runs (155 atoms): 400 to 647 s each on 16 vCPUs (AMD EPYC)."]}